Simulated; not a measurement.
{"material": "amorphous Zn₅₇In₄₃ oxide", "nominal_atomic_percent": {"In": 19.41, "O": 54.85, "Zn": 25.73}, "how_its_cells_were_made": "The learned potential PET-MAD-S 1.6 cooled 6 melts of about 103 atoms (starting temperature 2900 to 3400 K) at 63 to 75 K/ps, with its pressure corrected to DFT's, to 45% of their starting temperature, and then to 300 K in a few ps. VASP, in r²SCAN+rVV10 without spin, then relaxed each glass's atoms and volume at 0 K. Springs kept the hot anions from pairing. So fast a quench leaves more disorder than a real glass has, and the composition may really crystallise or unmix.", "cell": "Number 1 of 6. One cell's values scatter about the glass's.", "atoms_in_the_cell": {"In": 20, "O": 56, "Zn": 26}, "structure": {"method": "A learned potential's quench, last relaxed in r²SCAN+rVV10 by our DFT code.", "cubic_cell_side_angstrom": 10.892, "positions_angstrom": {"In": [[6.17, 8.5, 6.9], [7.96, 3.34, 5.52], [0.79, 9.62, 1.33], [6.48, 10.35, 9.56], [2.18, 2.22, 0.97], [9.79, 1.59, 10.8], [3.8, 0.04, 7.04], [8.4, 9.81, 1.35], [5.07, 4.48, 1.0], [7.13, 3.87, 8.91], [10.45, 4.66, 10.76], [0.93, 10.65, 8.81], [3.75, 9.06, 4.32], [2.88, 6.96, 1.41], [4.17, 10.31, 1.44], [5.91, 7.29, 2.63], [5.73, 5.73, 5.6], [9.49, 1.03, 3.46], [0.55, 7.36, 9.66], [10.84, 4.19, 2.94]], "O": [[10.17, 0.31, 1.54], [3.64, 3.09, 2.12], [4.11, 5.9, 10.53], [7.68, 8.78, 10.59], [4.19, 5.76, 2.51], [2.86, 2.79, 9.94], [8.4, 1.8, 7.02], [6.46, 1.85, 4.91], [10.26, 6.12, 3.83], [1.46, 3.93, 4.31], [5.2, 8.72, 8.96], [7.59, 0.56, 2.41], [8.51, 10.58, 4.82], [6.35, 3.16, 2.12], [10.67, 9.54, 10.12], [5.27, 0.51, 0.12], [7.27, 5.07, 4.3], [7.5, 7.07, 6.19], [2.03, 8.3, 0.05], [2.95, 10.69, 8.94], [4.6, 8.33, 1.38], [5.14, 7.55, 4.57], [4.7, 10.67, 3.38], [0.99, 5.28, 9.45], [3.14, 4.52, 7.7], [7.95, 0.72, 10.55], [5.45, 0.94, 8.24], [4.82, 6.76, 7.21], [10.82, 10.29, 7.08], [4.5, 4.14, 4.86], [9.27, 4.86, 6.48], [9.32, 4.8, 1.62], [6.74, 5.92, 1.29], [7.19, 5.99, 9.11], [7.72, 9.77, 7.87], [0.58, 0.93, 4.21], [2.57, 9.73, 5.84], [6.32, 3.92, 6.99], [1.39, 6.48, 5.89], [2.27, 0.17, 1.12], [9.95, 7.55, 8.1], [7.48, 8.62, 2.96], [5.81, 3.23, 10.31], [2.15, 8.36, 3.01], [1.98, 7.91, 8.19], [3.03, 1.91, 6.57], [0.25, 1.66, 9.23], [10.68, 8.61, 5.01], [0.53, 3.09, 6.85], [10.07, 8.63, 2.16], [9.27, 3.03, 3.87], [9.76, 6.71, 10.78], [0.25, 2.93, 1.04], [1.11, 5.74, 1.66], [9.08, 3.43, 9.6], [5.5, 10.21, 5.97]], "Zn": [[6.54, 1.07, 6.68], [5.26, 2.73, 3.66], [9.05, 8.79, 4.07], [2.85, 4.82, 9.61], [9.92, 2.63, 7.92], [5.3, 6.69, 9.17], [3.09, 4.52, 3.53], [4.34, 3.4, 6.66], [7.71, 4.46, 2.49], [8.58, 6.28, 7.69], [10.17, 6.73, 1.86], [1.47, 2.22, 5.31], [9.05, 8.96, 9.11], [6.73, 1.66, 0.96], [0.79, 10.27, 5.25], [2.87, 6.41, 7.15], [0.95, 7.28, 4.12], [0.43, 8.09, 6.79], [7.81, 6.79, 10.83], [3.29, 8.79, 9.39], [9.0, 10.77, 6.68], [0.4, 4.85, 6.07], [8.77, 6.2, 4.96], [6.58, 10.84, 4.03], [1.95, 2.85, 8.15], [4.52, 1.84, 9.7]]}}, "density": {"method": "The volume that VASP's r²SCAN+rVV10 gave after the learned potential's quench.", "known_error": "It was 4% from the measured density (root mean square) in 45 oxide glasses and dense films.", "g_per_cm3": 6.29}, "thermal_conductivity": {"method": "Calculated by the harmonic theory of Allen and Feldman, in r²SCAN+rVV10 without spin, by our plane-wave PAW DFT code. That relaxed the cell's atoms again at its volume, to 0.003 eV/Å, and found its force constants by perturbation theory, at 500 eV and Γ. They were interpolated to 4×4×4 wavevectors, with the long-ranged forces of the Born charges. A mode's diffusivity sums its couplings to the others by the heat flux, and we gave that sum's delta function a Gaussian's standard deviation of 0.9 meV, which is four spacings of the lower half of the modes. The modes have Bose–Einstein statistics, and the structure is frozen at every temperature. Anharmonicity, the long free paths of sound waves, any electrons' heat and a film's interfaces are left out.", "known_error": "It usually reads low, and it failed its check on films. For about 55 bulk oxide glasses at room temperature, it gave a median 0.8 of the measured value, and 0.65 to 1.1 for eight in ten. About a quarter of those were measured as diffusivities, which we multiplied by our own heat capacities. For 19 oxide and nitride films the median was 0.8 too, but that range was 0.5 to 1.6, and it predicted the changes between one laboratory's films no better than assuming none. In–Zn and In–Ga–Zn oxides read 0.45 to 0.75, and no oxide of Hf or Zr could be checked. Other temperatures are nearly unchecked, and the cold values can be much lower still, as Si₃N₄'s was at 100 K.", "cautions": ["Some of these results are doubtful; see the notes after them."], "at_300_k_w_per_m_k": 0.797, "along_x_y_and_z_at_300_k_w_per_m_k": [0.837, 0.775, 0.78], "by_temperature_w_per_m_k": {"100 K": 0.473, "150 K": 0.606, "200 K": 0.696, "250 K": 0.756, "300 K": 0.797, "400 K": 0.846, "500 K": 0.872, "600 K": 0.887}, "notes_on_the_results": {"cautions": ["In this cell, the Bragg reflections are near or over our limit for a glass, so there may be some crystalline order."]}}, "dielectric_response": {"method": "Perturbation theory in r²SCAN+rVV10 by our DFT code, on a shifted 2×2×2 mesh, with the ions' part from the harmonic modes at Γ. One soft mode can dominate that part in a cell.", "known_error": "These weren't themselves checked against measurements. In 356 oxide cells both constants were a median 2% above those of a method in VASP, whose static constant erred by about 25% against measured oxides. That one was 1.6 to 1.8 times too high for five of nine films with much La or Zr, and only 0.4 to 0.6 of the four highest measured constants, those of Nb₂O₅, SrTa₂O₆, LaLuO₃ and a bismuth borate.", "electronic_dielectric_constant": 4.56, "static_dielectric_constant": 15.0, "mean_born_charges_e": {"In": 3.18, "O": -2.13, "Zn": 2.14}}, "run_times": ["r²SCAN+rVV10 relaxation, perturbation theory with a field and Allen–Feldman sums in our DFT code (102 atoms): 889 s on 16 vCPUs (AMD EPYC)."]}